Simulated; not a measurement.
{"property": "capture of carriers at a defect's level", "host": "tetragonal SrTiO₃", "formula": "SrTiO3", "space_group": "I4/mcm", "defect": "Ir on a site of Ti", "symbol": "Ir_Ti", "level": "(0/-1)", "series": ["Capture at the levels of Ir_Ti in tetragonal SrTiO₃", "Capture at the (0/-1) level of Ir_Ti in tetragonal SrTiO₃, alone and with a neighbouring defect", "Capture at the (0/-1) level of defects on a site of Ti in tetragonal SrTiO₃", "Capture at the (0/-1) level of Ir on a cation's site, in several hosts"], "method": "Every value is calculated by DFT, and not measured, in our plane-wave PAW DFT code. Each is under its method's name: the screened hybrid HSE06; DD-r²SCAN, which is r²SCAN with a share of 1/ε∞ = 0.177 of unscreened exact exchange; the middle-range hybrid HISS; or plain r²SCAN, whose gap is too narrow. The cell has 130 sites, on r²SCAN's lattice, with one mean-value k-point and smooth cutoffs centred on 510 eV (HSE06 and HISS) and 570 eV (DD-r²SCAN and r²SCAN). Each charge's start came from a search of many sites, shapes and spins in r²SCAN and HSE06. HSE06 relaxed those starts. To find two states that a downhill path joins, one charge's structure is then given the other charge and relaxed. Each method relaxed both states at those spins, and followed each along the line through the minima, with closed shells kept unpolarised. Lower electronic states were searched for at both minima's structures, and not at the other points. The points take a looser SCF tolerance than the default, which moved a test's energy by under 0.2 meV. Where the carrier leaves its orbital on the defect, the difference of the two curves is extended as a straight line. Levels have Kumagai and Oba's correction (Phys. Rev. B 89, 195205), and count from that method's own band edges. The ions beyond the cell are added, as a second vibration that a point charge displaces, to the relaxation energies, Huang–Rhys factors, light, barriers and cross-sections. Cross-sections follow Alkauskas, Yan and Van de Walle (Phys. Rev. B 90, 075202), on each method's anharmonic curves. All take HSE06's electron–phonon coupling with the bands within 26 meV of the edge, uncorrected for the cell's charge, and a point charge's Sommerfeld factor at HSE06's harmonic mean mass. That analysis is by our own code. There is no spin–orbit coupling, dispersion term, vibrational entropy or narrowing of the gap by vibrations.", "lab_check": {"result": "This kind missed most of the marks that were set before it was compared with measurements. Only its levels passed. The figures are HSE06's, mostly for Si, Ge and GaN, and no gate oxide or silicon nitride was checked.", "levels": "Passed in HSE06 and DD-r²SCAN, and missed in the other two. 55 of 57 were found, and missed by 0.13 eV on average (10% of the gap), and by up to 0.67. DD-r²SCAN's missed by 0.13, HISS's by 0.18 and r²SCAN's by 0.28. Differences within a host missed by 0.14 eV, which is 90% of their mean size, though those over 0.2 eV had the right sign in 93% of pairs. The only three in oxides (Ga₂O₃ and ZnO) were all about 0.4 eV too shallow (34 to 71% of their depth). HSE06's gaps of GaN and AlN are 8% too narrow, and the other hybrids' 5 to 16% too wide. Oxides' gaps may be further off.", "relaxation_energies": "Missed. 20 were too large by 0.17 eV on average (53% of the measured mean), as an offset and not a factor, and the other hybrids' were larger still. In GaN about 0.07 eV of that comes from how the measured ones are defined. Changes within a host were good to 28%, and those over 0.1 eV had the right sign in 96% of pairs. Ten phonon energies were 37% too low, largely as they leave out the ions beyond the cell.", "light": "Missed. All 16 energies were too low, by 0.45 eV on average (17%; DD-r²SCAN's missed by 12% and HISS's by 11%) and by up to 1.3 in ZnO, though changes over 0.2 eV within a host all had the right sign. Ten widths in GaN were within 11% on average, but their order was unreliable.", "cross_sections": "Missed badly. 30 of 44 got a value. The 16 that release under three times their relaxation energy were off by a median factor of 10, and by up to 10⁵. The other 14 were off by a median factor of about 6,000, and by up to 10¹⁰ or more, nearly all too low, as were all 7 at attractive centres.", "barriers": "Missed. The cross-sections' own had a value for only 11, which missed by 0.02 eV on average, or as much as their size. Of the 16 classical barriers on the curves, 8 were under 0.1 eV, and the rest were 0.12 to 2.3 eV. So a high barrier or a small cross-section here doesn't show that the real capture is slow."}, "known_error": "A random sample, of 69 levels of 25 defects, was repeated in HSE06 in a cell about twice as large, at one k-point. In gaps over 2 eV the levels moved by 0.3% of the gap on average, the relaxation energies by 1.5% of their mean and the barriers by 5% of theirs. In narrower gaps those were 1.3%, 7% and 27%, the last mostly in a few cases. Cross-sections typically moved under twofold, but at worst by over 10⁵ (in Ge). By the later, fuller set of those repeats, about one in nine distances between the minima, and one in seven Huang–Rhys factors, moved by 10% or more. Searching 26 crossings in all coordinates changed their barriers by about 20% of their mean, and lowered 5 by over 0.1 eV. In a small cell, VASP's HSE06 repeated 172 sums of the two relaxation energies to 0.3% of their mean in the wider gaps, and to 0.5% in the narrower. In one more it ended in another electronic state, and was 55% higher. A barrier that rests on an extended curve is rough. Searching 47 defects again, with three times the random moves, found a state that was over 0.1 eV lower at 5 of their 154 stable charges (3%), all in oxides.", "definitions": "Q is the mass-weighted distance along the straight line from the higher charge's minimum (x = 0) to the lower's (x = 1). A charge's relaxation energy is its energy at the other's structure above its own minimum. Its phonon energy is from the cell's curvature along Q about that minimum, and its Huang–Rhys factor counts the phonons in its relaxation. A barrier on the curves is the least classical energy at which the two states meet, with the carrier at its band's edge. Tunnelling or a crossing off the line can make a real activation energy far lower, and a repulsive centre's field adds to it. Marcus's is (released − λ)²/4λ, for the mean relaxation energy λ, where the two are within twofold. A capture is inverted if it releases more than the final charge's relaxation energy. Light's energies are vertical ones, between the level and that band's edge. They're given where they lie in the gap and both charges keep the carrier on the defect, and don't show that it glows. A width is at half height, for a Gaussian. It takes one vibration along the line for all those in the cell, and so is narrower than they would give wherever soft and stiff ones both take part. A cross-section is for direct capture by many phonons alone, into one final structure, and is the coefficient over √(3kT/m), with the density-of-states mass. It leaves out capture through excited or hydrogen-like states, other vibrations, Auger capture and light, so a real one can be far larger. The carrier is taken to be in its band, though many oxides trap holes by themselves. A host's atom between the sites, with an empty site beside it, has sometimes just swung aside by about 1 Å, with its bonds whole. A small v is a vacancy.", "notes_with_values_in_HSE06_unless_they_name_another_method": ["This host has a very soft polar vibration, so its values depend more than most on the cell and the lattice.", "Some of these results are doubtful; see the notes after them."], "band_gap_eV": {"HSE06": 3.35, "DD-r²SCAN": 3.75, "HISS": 4.06, "r²SCAN": 2.3}, "level_above_valence_band_eV": {"HSE06": 1.88, "DD-r²SCAN": 2.1, "HISS": 2.35, "r²SCAN": 1.26}, "distance_between_the_minima_u½Å": {"HSE06": 1.34, "DD-r²SCAN": 1.39, "HISS": 1.86, "r²SCAN": 1.47}, "longest_move_of_an_atom_Å": {"HSE06": 0.07, "DD-r²SCAN": 0.06, "HISS": 0.08, "r²SCAN": 0.06}, "part_of_each_relaxation_energy_from_ions_beyond_the_cell_eV": 0.31, "states": [{"charge": 0, "net_spin_μB": 1, "structure_in_HSE06": "One Ir lies on a 6-fold site of Ti, with 6 O at 1.96 to 2.01 Å.", "relaxation_energy_eV": {"HSE06": 0.8, "DD-r²SCAN": 0.8, "HISS": 0.91, "r²SCAN": 0.65}, "phonon_energy_meV": {"HSE06": 48, "DD-r²SCAN": 46, "HISS": 37, "r²SCAN": 37}, "Huang_Rhys_factor": {"HSE06": 14.0, "DD-r²SCAN": 14.0, "HISS": 19.0, "r²SCAN": 13.0}}, {"charge": -1, "net_spin_μB": 0, "structure_in_HSE06": "One Ir lies on a 6-fold site of Ti, with 6 O at 2.01 to 2.02 Å.", "relaxation_energy_eV": {"HSE06": 0.8, "DD-r²SCAN": 0.8, "HISS": 0.9, "r²SCAN": 0.66}, "phonon_energy_meV": {"HSE06": 50, "DD-r²SCAN": 47, "HISS": 39, "r²SCAN": 38}, "Huang_Rhys_factor": {"HSE06": 13.0, "DD-r²SCAN": 14.0, "HISS": 18.0, "r²SCAN": 13.0}}], "electron_capture": {"reaction": "Ir_Ti(0) + e⁻ → Ir_Ti(-1)", "centre": "neutral", "energy_released_eV": {"HSE06": 1.48, "DD-r²SCAN": 1.65, "HISS": 1.71, "r²SCAN": 1.04}, "barrier_on_the_curves_eV": {"r²SCAN": 0.06}, "Marcus's_barrier_eV": {"HSE06": 0.14, "DD-r²SCAN": 0.22, "HISS": 0.18, "r²SCAN": 0.06}, "emitted_light_eV": {"HSE06": 0.68, "DD-r²SCAN": 0.85, "HISS": 0.81, "r²SCAN": 0.38}, "its_width_at_0_K_eV": {"HSE06": 0.53, "DD-r²SCAN": 0.52, "HISS": 0.52}, "absorbed_light_that_frees_the_carrier_eV": {"HSE06": 2.28, "DD-r²SCAN": 2.45, "HISS": 2.61, "r²SCAN": 1.69}, "direct_multiphonon_cross_section_at_300_K_cm²": {"HSE06": 8e-17, "DD-r²SCAN": 2.1e-17, "HISS": 4.8e-17, "r²SCAN": 4.2e-16}, "its_range_among_the_hybrids_in_decades": 0.6, "in_HSE06": {"coupling_eV_per_u½Å": 0.071, "coupling_taken_at": "Ir_Ti(0)", "Sommerfeld_factor_at_300_K": 1.0, "coefficient_at_300_K_cm³_per_s": 9.2e-10, "cross_section_cm²": {"150 K": 6.7e-17, "450 K": 1.2e-16}, "its_activation_energy_near_300_K_eV": 0.02}}, "hole_capture": {"reaction": "Ir_Ti(-1) + h⁺ → Ir_Ti(0)", "centre": "attractive", "energy_released_eV": {"HSE06": 1.88, "DD-r²SCAN": 2.1, "HISS": 2.35, "r²SCAN": 1.26}, "barrier_rests_on_an_extended_curve_in": "HSE06, DD-r²SCAN, HISS and r²SCAN", "Marcus's_barrier_eV": {"HSE06": 0.36, "DD-r²SCAN": 0.53, "HISS": 0.58, "r²SCAN": 0.14}, "emitted_light_eV": {"HSE06": 1.08, "DD-r²SCAN": 1.3, "HISS": 1.44, "r²SCAN": 0.61}, "its_width_at_0_K_eV": {"HISS": 0.53}, "absorbed_light_that_frees_the_carrier_eV": {"HSE06": 2.68, "DD-r²SCAN": 2.9, "HISS": 3.25, "r²SCAN": 1.92}, "doubts_on_the_cross_section": "An attractive centre often captures much faster through its hydrogen-like states.", "direct_multiphonon_cross_section_at_300_K_cm²": {"HSE06": 8.5e-19, "DD-r²SCAN": 5.3e-20, "HISS": 1.4e-20, "r²SCAN": 6.1e-17}, "its_range_among_the_hybrids_in_decades": 1.8, "in_HSE06": {"coupling_eV_per_u½Å": 0.0087, "coupling_taken_at": "Ir_Ti(0)", "Sommerfeld_factor_at_300_K": 1.3, "coefficient_at_300_K_cm³_per_s": 5.5e-12, "cross_section_cm²": {"150 K": 6.8e-19, "450 K": 1.6e-18}, "its_activation_energy_near_300_K_eV": 0.03}}, "agreement_between_methods": {"the_level_lies": {"in the gap's upper half": "HSE06, DD-r²SCAN, HISS and r²SCAN"}, "the_lower_barrier_on_the_curves_is": {"the electron's": "HSE06, DD-r²SCAN, HISS and r²SCAN"}, "the_electron's_capture_is": {"inverted": "HSE06, DD-r²SCAN, HISS and r²SCAN"}, "the_hole's_capture_is": {"inverted": "HSE06, DD-r²SCAN, HISS and r²SCAN"}, "range_of_λ_among_the_hybrids_as_percent_of_its_mean": 12}, "atoms_in_HSE06": {"orbital_that_takes_the_carrier": "By Löwdin's projections at x = 0.5 and one k-point, which can make like atoms differ, it has 59% on Ir1 (mostly d), 7% on O1 (mostly p), 7% on O2 (mostly p), 6% on O3 (mostly p) and 6% on O4 (mostly p), and 2% on the half of the atoms that is furthest from the defect.", "bonds_and_near_distances_that_change_most_Å_from_0_to_-1": ["Ti4–O1 1.994 → 1.880", "Ti3–O2 1.989 → 1.876", "Ti2–O3 1.943 → 1.858", "Ti4–O7 1.879 → 1.963", "Ti1–O4 1.939 → 1.855", "Ti3–O8 1.894 → 1.973"], "columns": "atom | place at x = 0, in Å from the defect's middle | move to x = 1, in Å | moments at x = 0 and 1, in μB | Bader charges likewise", "nearest_atoms": ["Ir1 | 0.00 0.00 0.00 | 0.01 0.00 0.00 | 0.64 0.00 | 1.87 1.57", "O1 | 1.44 1.32 0.07 | 0.05 0.04 -0.01 | 0.08 0.00 | -1.25 -1.27", "O2 | 1.31 -1.46 -0.04 | 0.05 -0.03 -0.01 | 0.08 0.00 | -1.25 -1.27", "O3 | -1.34 1.45 0.05 | -0.01 0.04 0.00 | 0.07 0.00 | -1.26 -1.26", "O4 | -1.47 -1.32 -0.06 | -0.02 -0.04 0.01 | 0.07 0.00 | -1.25 -1.26", "O5 | 0.01 0.07 -2.01 | 0.00 0.00 -0.01 | 0.00 0.00 | -1.26 -1.27", "O6 | -0.01 -0.07 2.01 | 0.01 0.00 0.00 | 0.00 0.00 | -1.25 -1.26", "Sr1 | -2.74 0.01 1.94 | 0.00 0.00 -0.01 | 0.00 0.00 | 1.64 1.64", "Sr2 | 0.04 -2.77 1.93 | -0.01 0.01 -0.01 | 0.00 0.00 | 1.64 1.64", "Sr3 | 0.03 2.77 1.93 | 0.01 0.00 0.00 | 0.00 0.00 | 1.64 1.64", "Sr4 | -2.73 0.01 -2.00 | 0.00 0.00 0.01 | 0.00 0.00 | 1.64 1.64", "Sr5 | 2.80 0.00 1.92 | 0.00 0.00 -0.01 | 0.00 0.00 | 1.64 1.64", "Sr6 | 0.04 -2.75 -2.00 | -0.01 0.01 0.00 | 0.00 0.00 | 1.64 1.64", "Sr7 | 0.04 2.76 -1.99 | 0.01 -0.01 0.00 | 0.00 0.00 | 1.64 1.64", "Ti1 | -2.73 -2.79 -0.06 | 0.01 0.05 0.00 | 0.00 0.00 | 2.40 2.39", "Ti2 | -2.73 2.80 -0.04 | 0.04 -0.03 0.01 | 0.00 0.00 | 2.40 2.39", "Ti3 | 2.82 -2.75 -0.05 | -0.04 0.03 0.00 | 0.00 0.00 | 2.40 2.39", "Ti4 | 2.80 2.77 -0.06 | -0.02 -0.05 0.01 | 0.00 0.00 | 2.40 2.39", "O7 | 4.05 4.18 -0.04 | 0.02 0.03 0.00 | 0.00 0.00 | -1.34 -1.36", "O8 | 4.17 -4.07 0.06 | 0.02 -0.01 0.01 | 0.00 0.00 | -1.35 -1.36"]}, "curves_in_HSE06": {"columns": "x | Q in u½Å | the cell's energy in eV above its own minimum, of Ir_Ti(0) | of Ir_Ti(-1). Brackets mark a point that the curve leaves out, as one charge's electrons are changing their state there or before it, and a dash one that wasn't obtained.", "points": ["-2.25 | -3.01 | 2.617 | (4.863)", "-1.68 | -2.24 | 1.412 | 3.325", "-1.11 | -1.48 | 0.605 | 2.082", "-0.54 | -0.72 | 0.140 | 1.124", "0.00 | 0.00 | 0.000 | 0.488", "0.25 | 0.33 | 0.030 | 0.278", "0.50 | 0.67 | 0.122 | 0.126", "0.75 | 1.00 | 0.277 | 0.032", "1.00 | 1.34 | (0.487) | 0.000", "1.52 | 2.04 | (1.043) | 0.151", "2.03 | 2.72 | – | 0.622", "2.52 | 3.37 | – | 1.426", "3.00 | 4.01 | – | 2.632"]}, "host_crystal": {"primitive_cell_Å": ["-5.5178 0.0000 0.0000", "0.0000 -5.5178 0.0000", "2.7589 2.7589 3.9129"], "supercell_matrix": [[-2, 1, 0], [-1, -1, 1], [2, 1, 3]], "nearest_image_Å": 12.3, "means_over_directions_in_r²SCAN": {"optical_permittivity": 5.65, "static_permittivity": 335.0, "mean_longitudinal_optical_phonon_meV": 91}, "masses_of_one_band_and_valley_in_HSE06": {"electron": {"density_of_states": 1.0, "harmonic_mean": 0.59}, "hole": {"density_of_states": 3.2, "harmonic_mean": 1.2}}}, "notes_on_the_results": {"notes_with_values_in_HSE06_unless_they_name_another_method": ["In HSE06, DD-r²SCAN and r²SCAN the carrier changes its orbital on the defect between the minima. The curves keep to one orbital, so barriers beyond that change are less sure.", "In the search for starts, HSE06's perfect cell of this host gained energy by distorting, and a defect's two charges may take unequal parts of that gain."]}, "run_times": ["HSE06 relaxation and search for lower electronic states in our DFT code, 3 runs (130 atoms): 31 to 41 s each on one H100.", "HSE06 in our DFT code: both charges' relaxations, the points of both curves, and the searches for lower electronic states (130 atoms): 208 s on one H100.", "HSE06 relaxation of the perfect supercell, and band edges in the primitive cell, in our DFT code (130 atoms): 22 s on one H100.", "HSE06 electron–phonon couplings with the band edges in our DFT code (130 atoms): 85 s on one H100.", "DD-r²SCAN in our DFT code: both charges' relaxations, the points of both curves, and the searches for lower electronic states (130 atoms): 294 s on one H100.", "DD-r²SCAN relaxation of the perfect supercell, and band edges in the primitive cell, in our DFT code (130 atoms): 21 s on one H100.", "HISS in our DFT code: both charges' relaxations, the points of both curves, and the searches for lower electronic states (130 atoms): 341 s on one H100.", "HISS relaxation of the perfect supercell, and band edges in the primitive cell, in our DFT code (130 atoms): 38 s on one H100.", "r²SCAN in our DFT code: both charges' relaxations, the points of both curves, and the searches for lower electronic states (130 atoms): 1,004 s on 32 vCPUs (AMD EPYC 9755).", "r²SCAN relaxation of the perfect supercell, and band edges in the primitive cell, in our DFT code (130 atoms): 24 s on 32 vCPUs (AMD EPYC 9755)."]}